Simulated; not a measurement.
{"formula": "Y2CoZn", "space_group": "P2_1/m", "property": "magnetic ordering temperature, exchange couplings and magnons", "method": {"name": "r²SCAN linear response, with a classical Monte Carlo", "program": "The DFT code and UppASD 6.0.2"}, "notes": ["The spins are turned slightly, with all the electrons free to relax, and the energy is mapped on E = −Σ J e·e over pairs of unit vectors, so a positive J favours parallel spins.", "The Curie–Weiss temperature is much rougher than an ordering temperature, and can have the wrong sign where couplings compete.", "A coupling's neighbours are the number of such pairs that an atom of its first site has, on average.", "An element's sites are numbered as they come in the structure.", "The remaining notes are on the crystal's structure and ground state.", "r²SCAN puts the magnetic metals Cr, Fe and Co too low in energy beside many of their compounds, so one that has been made can seem unstable, most of all where that element is among its competing phases.", "r²SCAN can give a metal moments that are too large, or that the real one lacks, and can choose the wrong order."], "caution": "Some of these results are doubtful; see the notes after them.", "structure": {"cell": {"a": 5.833, "b": 4.079, "c": 7.892, "beta": 110.7}, "sites": [["Y", "2e", 0.2111, 0.25, 0.4387], ["Y", "2e", 0.2213, 0.25, 0.9178], ["Co", "2e", 0.6274, 0.25, 0.2812], ["Zn", "2e", 0.6412, 0.25, 0.7834]], "relaxed_in": "r²SCAN", "starting_structure": "a calculated one from the Alexandria database"}, "values": {"neel_temperature_K": 183, "mean_field_temperature_K": 217, "curie_weiss_temperature_K": -126, "model_keeps_the_order": true, "magnon_bandwidth_meV": 141, "fastest_magnon_speed_km_per_s": 65, "slowest_magnon_speed_km_per_s": 36, "mean_spins_by_hirshfeld_partitioning_μB": {"Co": 1.19}, "chief_couplings": [{"pair": "Co–Co", "distance_Å": 4.08, "neighbours": 2, "spins": "parallel", "J_meV": -1.86}, {"pair": "Co–Co", "distance_Å": 4.63, "neighbours": 2, "spins": "opposed", "J_meV": -2.72}, {"pair": "Co–Co", "distance_Å": 4.68, "neighbours": 2, "spins": "opposed", "J_meV": -2.85}, {"pair": "Co–Co", "distance_Å": 4.94, "neighbours": 2, "spins": "opposed", "J_meV": -7.02}, {"pair": "Co–Co", "distance_Å": 5.83, "neighbours": 2, "spins": "parallel", "J_meV": 7.55}, {"pair": "Co–Co", "distance_Å": 7.43, "neighbours": 2, "spins": "opposed", "J_meV": -1.99}, {"pair": "Co–Co", "distance_Å": 8.16, "neighbours": 2, "spins": "parallel", "J_meV": -3.6}]}, "ground_state": {"method": "r²SCAN", "program": "dft", "energy_above_hull_meV_per_atom": 82, "magnetic_order": "antiferromagnetic"}, "notes_on_the_results": {"notes": ["In this calculation it is a metal. The moment on Y2 (0.15 μB) counts as induced, and not as a spin. Induced moments are by Hirshfeld's partitioning. The spins of Co are given the atoms' own moments, by Hirshfeld's partitioning, since the DFT code's figure for the moment that turns with each is much smaller, or of the other sign. The magnons depend on that choice, and are rough.", "All of one atom's couplings add up to: Co +56.2 meV. In such a sum each counts as positive where it favours this order. The model fades them out between 12 and 24 Å, and each sum is of the faded ones, though the chief couplings are given whole. Couplings that aren't listed change these sums markedly. In the model, parallel spins lie 44 meV per spin above this order, with the structure held.", "In the model this order is stable against every small turn, so no spiral, canting or other order lies lower.", "Moments this small change their size as they turn, which the model leaves out, so the temperatures may be wrong by a factor of two or more. Couplings that oppose this order cancel 30% of those that favour it. The Monte Carlo's figure is sensitive to errors in that share.", "The magnons are from linear spin-wave theory without anisotropy. The higher magnons would be broadened by the electrons' spin flips. The model holds these small moments at a fixed size, so its magnons may be far off.", "The response is on a k-mesh of 576 points, with a smearing of 0.1 eV.", "A metal's distant couplings converge slowly. In our test on 142 metals of up to 16 atoms, by the force theorem, a k-mesh 1.5 times as fine, with the couplings faded out by 36 Å, changed the mean-field temperature by a median 1%. It changed those stiffnesses and magnon speeds that we would give as values by a median 3%, and one in ten by over 14%, and it reversed the order's stability against small turns in 9 of the metals.", "The remaining notes are on the crystal's structure and ground state.", "Another structure of this formula, one built by analogy in space group Fm-3m, lies 58 meV per atom below the crystal."]}, "run_times": {"this_property": ["r²SCAN single point (8 atoms, 96 k-points, spin-polarised, light settings): 44 s on 4 vCPUs (Intel Xeon).", "r²SCAN single point with exchange couplings (8 atoms, 576 k-points, spin-polarised): 13 min on 60 vCPUs (Intel Xeon).", "UppASD, classical Heisenberg Monte Carlo temperature scan with the model's ground state and spin waves (2 spins and 672 couplings per cell, supercells of some thousands of spins): 4.9 min on 2 vCPUs (AMD EPYC).", "Together these used 13 vCPU-hours."]}}